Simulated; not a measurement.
{"formula": "BaSbO(BO3)", "space_group": "Pnma", "property": "point defect", "of": {"defect": "Ba on Sb's site"}, "method": {"name": "HSE06 supercell at one k-point, with the atoms held where r²SCAN left them after a search in PBEsol, and corrected for its size", "program": "VASP 6.6.1, with our DFT code for the band gap and the permittivities, and pydefect 0.10.1 for the correction"}, "notes": ["Charges from +3 to −1 were calculated, in a supercell of 56 atoms whose images lie 10.0 Å apart. There, at one mean-value k-point, away from Γ, VASP relaxed 15 defect structures with PBEsol, and then, with r²SCAN, the best at each charge that the defect held. A relaxation stops, often at its first step in the second functional, once it is predicted to gain under 4 meV more in the first or 8 meV in the second, and that gain is counted. One that runs out of steps may have up to 50 meV left. The size correction (after Kumagai and Oba) uses a static permittivity of 7 to over 200 by axis.", "This Ba has no valence electron left to give once the defect's charge is −1, so at +3 the further holes are on the host's atoms. Only the nearest neighbours are listed, so longer bonds may be left out.", "The remaining notes are on the crystal's structure and ground state.", "The gap in r²SCAN is typically 20 to 30% too narrow, by our tests."], "caution": "Some of these results are doubtful; see the notes after them.", "values": {"host_band_gap_eV": 4.83, "stable_charges": [3, -1], "transition_levels": [{"charges": "+3/-1", "above_valence_band_eV": 1.69, "below_conduction_band_eV": 3.15}]}, "structure": {"cell": {"a": 8.662, "b": 5.076, "c": 9.824}, "sites": [["Ba", "4c", 0.0063, 0.25, 0.1883], ["Sb", "4c", 0.1964, 0.25, 0.5523], ["B", "4c", 0.298, 0.25, 0.9511], ["O", "4c", 0.3036, 0.25, 0.0908], ["O", "4c", 0.4132, 0.25, 0.5802], ["O", "8d", 0.2061, 0.5101, 0.3856]], "relaxed_in": "r²SCAN", "starting_structure": "a guess, made by putting other elements into another crystal's structure, and relaxing or resizing it with learned potentials"}, "ground_state": {"method": "r²SCAN", "program": "our DFT code", "energy_above_hull_meV_per_atom": 0, "magnetic_order": "none"}, "notes_on_the_results": {"notes": ["VASP then ran HSE06 on five of the defect's structures and on the perfect cell, with the atoms held. Those are the states that were stable in r²SCAN or might become so, and the hybrid hasn't tested any other charge. The valence-band top is the perfect cell's highest level, moved by r²SCAN's step from its k-point to the true top, and the gap of 4.8 eV is HSE06's by our DFT code. These values leave out spin–orbit coupling, which narrows the ground state's gap by 0.02 eV.", "As the Fermi level rises through the gap, the defect's charge goes from +3 to −1. (+3/−1) lies 1.69 eV above the valence-band top and 3.15 eV below the conduction-band bottom. It takes more than one electron at once (negative U), and there the charge +2 lies 1.19 eV higher, +1 lies 0.86 eV higher and 0 lies 0.30 eV higher.", "Counting from the valence-band top, the study from r²SCAN's energies, in the same gap, has (+3/−1) at 1.56 eV.", "At a charge of −1, it has 5 O at 2.41 to 2.72 Å, where Sb had 5 O at 1.90 to 2.57 Å, and lies 0.6 Å off the site. At a charge of +3, it has 8 O at 2.60 to 3.08 Å and 2 B at 3.09 to 3.15 Å, where Sb had 5 O at 1.90 to 2.57 Å (of which 2 O are now 3.51 to 3.55 Å away), and lies 1.3 Å off the site, and 2 O atoms have moved 2.0 to 2.2 Å off their sites, and two O have formed a bond of 1.48 Å.", "At a charge of +3, HSE06 leaves a force of 0.7 eV/Å, net of any in the perfect cell, on an atom, so that state might gain up to some tenths of an eV by relaxing.", "HSE06 often makes so wide a gap too narrow, by a few tenths of an eV or, in the widest, by over 2 eV, so levels may lie further from one edge or both than is given, and one just inside the true gap may be missed."], "on_the_method": {"known_error": "This sort of defect wasn't checked systematically, but donors' levels deeper than 0.1 eV were 0.3 eV from measured ones on average, and anion vacancies' 0.5 eV."}}, "run_times": {"this_property": ["Our DFT code, r²SCAN single point (28 atoms, 24 k-points): 21 s on 4 vCPUs (Intel Xeon).", "Our DFT code, HSE06 single point with band energies (28 atoms, 18 k-points, bands at 3 k-points): 99 s on 16 vCPUs (Intel Xeon).", "Our DFT code, r²SCAN single point with band energies (28 atoms, 54 k-points, bands at 4 k-points): 33 s on 4 vCPUs (Intel Xeon).", "Our DFT code, r²SCAN DFPT Γ-point phonons, permittivity and Born charges with their ground state (28 atoms, 24 k-points, further k-points of its own for the field's response): 96 s on 16 vCPUs (Intel Xeon).", "pydefect, finite-size charge corrections, 21 runs: 3 to 5 s each on 4 vCPUs, summing to 80 s.", "Its runs, timed or not, include those on the perfect crystal, and the semilocal search for the defect's structures."]}}